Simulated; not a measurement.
{"material": "amorphous Ti₀.₇Si₀.₃O₂ on monolayer WS₂", "family": "amorphous insulators on monolayer channels", "design": {"channel": "WS2", "host": "Ti", "guest": "Si", "share": 0.3, "nitrogen": 0}, "what": "one periodic stack of amorphous Ti₀.₇Si₀.₃O₂ and monolayer WS₂, with two interfaces", "formula": "Ti28W12H8O84S24Si12", "method": "A stack is periodic, with one perfect trigonal prismatic sheet of 12 formula units between the two faces of a film of the insulator. The film was melted and quenched alone by the learned potential PET-MAD, with every mass set to 25 u, and four hydrogens on each face, which extra anions balance (two H₂O in an oxide). Restraints kept it within 21 Å, the anions apart, and each hydrogen on an anion near its face. That potential, with D3's dispersion, laid the sheet on the film and set the stack's height. Then r²SCAN+rVV10 relaxed its atoms for up to about eight steps at Γ, and r²SCAN at one other k-point lined up the sheet and the film's middle by the potentials at their atoms. The insulator's edges are medians over 6 cells of the glass alone, which PET-MAD quenched and r²SCAN relaxed. They are from PBE0 with 1/ε∞ of exact exchange, in one snapshot of PET-MAD's zero-point and 300 K vibrations. The sheet is cut from the 2H crystal, as r²SCAN+rVV10 relaxes that. Its edges are the free sheet's in HSE06, each moved as spin–orbit coupling moves r²SCAN's. The code is our DFT code, but for the crystal, the spin–orbit shifts and the glass's ε∞, which are VASP's.", "check_against_measurements": {"summary": "This method failed its check, against 20 barriers for holes by photoemission on MoS₂ and WS₂ of one or more layers. A change of insulator was 1.31 eV off (root mean square), where 0.5 was allowed and predicting no change gives 1.28. The values were 1.0 eV off, and the worst, one each of TiO₂ and ZnO, 2.5 eV. Three changes of channel on silica were 0.95 eV off, against 0.57. Six conduction edges by internal photoemission were from 0.4 eV too low to 1.4 eV too high. These figures are from before hydrogen was tethered to the anions in the melt. The channel's gap, which the barrier for electrons subtracts, is unchecked, as are the density, the permittivity and the bonds.", "properties": {}}, "caveats": ["The barriers rest on the dipoles of the film's faces, which the potential and the assumed amount of hydrogen set, and the standard errors leave that out. The potential feels no long-range field, and nothing keeps a film unpolarised. So a stack's barriers are for the film's middle, between faces whose own can differ by 2 eV. An insulator that is grown on a sheet may meet it quite differently, and its screening of the sheet's gap isn't included.", "A stack has a gap if r²SCAN gives it over 0.3 eV at its one k-point. The others are averaged in, and the mean is unsound if they are the majority.", "By our own rule, a cell is partly crystallised if its cations' strongest Bragg peak is over half a perfect crystal's. Glassy ones have 0.15 to 0.4 of it, and some lie between.", "The hybrid's gaps of these glasses can miss those of real films by about 2 eV either way. Silica's is 9.9 eV against a measured 8.9 (Afanas'ev and Stesmans, 2000).", "The quick quench leaves defects in some films, such as molecules of water, or silicon with under four anions."], "this_stack": {"electron_barrier_ev": 0.319, "hole_barrier_ev": 3.494, "r2scan_gap_at_one_k_point_ev": 1.339}, "mean_of_all_stacks": {"electron_barrier_ev": 0.587, "hole_barrier_ev": 3.224, "percent_with_a_gap": 100.0}, "partly_crystallised": false, "strongest_bragg_peak_of_the_cations": 0.216, "closest_pair_across_without_hydrogen": {"atoms": "S–O", "angstrom": 2.9}, "hydrogens_on_no_anion": 0, "oxygens_with_two_or_more_hydrogens": 1, "silicons_with_under_four_anions": 0, "quench_ps": 15.0, "structure_from_learned_potential": {"lattice_angstrom": [[10.97, 0.0, 0.0], [-5.485, 9.5, 0.0], [0.0, 0.0, 25.396]], "sites_fractional": [["W", 0.1791, 0.6765, 0.0554], ["S", 0.8448, 0.3433, 0.9945], ["S", 0.8473, 0.3445, 0.1177], ["W", 0.3444, 0.0093, 0.0563], ["S", 0.0125, 0.6769, 0.9943], ["S", 0.0138, 0.6777, 0.1173], ["W", 0.1789, 0.1768, 0.0558], ["S", 0.8459, 0.8436, 0.9942], ["S", 0.8459, 0.8444, 0.1173], ["W", 0.3454, 0.5098, 0.0554], ["S", 0.0133, 0.1771, 0.9939], ["S", 0.0125, 0.1775, 0.1171], ["W", 0.5129, 0.8438, 0.0555], ["S", 0.1796, 0.5102, 0.9937], ["S", 0.1786, 0.5099, 0.1166], ["W", 0.5126, 0.3448, 0.057], ["S", 0.1798, 0.0108, 0.9943], ["S", 0.1788, 0.0105, 0.1176], ["W", 0.6795, 0.677, 0.0559], ["S", 0.347, 0.3434, 0.9948], ["S", 0.3445, 0.344, 0.1177], ["W", 0.8462, 0.0106, 0.0556], ["S", 0.5123, 0.6765, 0.994], ["S", 0.5123, 0.6769, 0.1167], ["W", 0.6811, 0.1773, 0.0568], ["S", 0.3461, 0.8442, 0.9941], ["S", 0.3459, 0.8436, 0.1165], ["W", 0.846, 0.5104, 0.0561], ["S", 0.5135, 0.1775, 0.9972], ["S", 0.512, 0.1762, 0.1179], ["W", 0.0124, 0.8438, 0.0559], ["S", 0.6782, 0.5092, 0.9949], ["S", 0.6798, 0.5112, 0.118], ["W", 0.0122, 0.3433, 0.0553], ["S", 0.6792, 0.0113, 0.9942], ["S", 0.6794, 0.0097, 0.1171], ["O", 0.7061, 0.001, 0.3304], ["O", 0.8889, 0.6385, 0.49], ["O", 0.5474, 0.7253, 0.586], ["Ti", 0.2283, 0.3739, 0.8336], ["O", 0.4677, 0.2301, 0.6803], ["Ti", 0.8551, 0.7984, 0.6942], ["O", 0.8233, 0.7318, 0.627], ["O", 0.438, 0.1228, 0.5793], ["O", 0.3491, 0.9148, 0.2464], ["Si", 0.938, 0.5587, 0.725], ["O", 0.6097, 0.8664, 0.487], ["O", 0.2797, 0.514, 0.7687], ["O", 0.5874, 0.9036, 0.2356], ["O", 0.711, 0.886, 0.6631], ["O", 0.5056, 0.2065, 0.7834], ["O", 0.9128, 0.19, 0.7569], ["Ti", 0.4322, 0.8843, 0.4825], ["O", 0.4125, 0.762, 0.3119], ["Ti", 0.7179, 0.5281, 0.4528], ["Ti", 0.0502, 0.6632, 0.4626], ["Si", 0.4166, 0.8131, 0.2525], ["Ti", 0.8829, 0.3122, 0.4545], ["Si", 0.6464, 0.7595, 0.4552], ["O", 0.4437, 0.1654, 0.2902], ["Ti", 0.5987, 0.2418, 0.522], ["O", 0.72, 0.2096, 0.8363], ["O", 0.9915, 0.4046, 0.5901], ["Ti", 0.0939, 0.1964, 0.7179], ["O", 0.363, 0.6875, 0.4543], ["O", 0.0647, 0.9114, 0.5438], ["Ti", 0.6315, 0.5672, 0.3364], ["Ti", 0.7441, 0.8982, 0.2842], ["O", 0.7873, 0.9613, 0.5655], ["O", 0.0494, 0.3438, 0.8457], ["O", 0.8044, 0.1746, 0.6584], ["Si", 0.3103, 0.0075, 0.2865], ["O", 0.5753, 0.98, 0.6058], ["O", 0.816, 0.8789, 0.4481], ["O", 0.26, 0.8538, 0.4529], ["O", 0.5386, 0.0748, 0.4891], ["O", 0.4135, 0.5978, 0.682], ["Ti", 0.8219, 0.0406, 0.5013], ["O", 0.0076, 0.0984, 0.5018], ["O", 0.3542, 0.5315, 0.8693], ["Si", 0.5491, 0.1375, 0.8305], ["O", 0.6201, 0.9961, 0.7418], ["O", 0.6282, 0.6183, 0.482], ["O", 0.9377, 0.0019, 0.7111], ["O", 0.4421, 0.4202, 0.6129], ["O", 0.7928, 0.1265, 0.4225], ["O", 0.7841, 0.6567, 0.3899], ["Si", 0.4868, 0.8771, 0.7753], ["O", 0.5868, 0.422, 0.3987], ["Ti", 0.3992, 0.5592, 0.6013], ["O", 0.2184, 0.1782, 0.5721], ["O", 0.2379, 0.1016, 0.4754], ["O", 0.6595, 0.7044, 0.2876], ["O", 0.3092, 0.3583, 0.4343], ["Ti", 0.5516, 0.2813, 0.3465], ["O", 0.2051, 0.2353, 0.7739], ["O", 0.9175, 0.4616, 0.7762], ["O", 0.7362, 0.3634, 0.4712], ["O", 0.1058, 0.6349, 0.7074], ["O", 0.9086, 0.0221, 0.2523], ["O", 0.0487, 0.7952, 0.4116], ["O", 0.5107, 0.9267, 0.4014], ["Si", 0.1129, 0.5635, 0.5777], ["O", 0.8791, 0.894, 0.3321], ["Ti", 0.2298, 0.9689, 0.4058], ["O", 0.2827, 0.9316, 0.3438], ["O", 0.8251, 0.2063, 0.5157], ["O", 0.6815, 0.6923, 0.7283], ["Ti", 0.8297, 0.3345, 0.6267], ["O", 0.4906, 0.3187, 0.4959], ["Ti", 0.2223, 0.8559, 0.7045], ["Ti", 0.7801, 0.0478, 0.7069], ["O", 0.2445, 0.5925, 0.6158], ["Ti", 0.9988, 0.7931, 0.6007], ["O", 0.3117, 0.4835, 0.5347], ["Ti", 0.2395, 0.4949, 0.4748], ["Ti", 0.0494, 0.0572, 0.3033], ["O", 0.4787, 0.1708, 0.8812], ["O", 0.2444, 0.254, 0.878], ["Ti", 0.5024, 0.6104, 0.7462], ["Ti", 0.2687, 0.3812, 0.3616], ["O", 0.3331, 0.6797, 0.2138], ["Si", 0.3681, 0.2529, 0.4518], ["O", 0.0511, 0.6648, 0.5923], ["Ti", 0.2269, 0.5476, 0.7062], ["O", 0.5182, 0.7524, 0.7918], ["O", 0.844, 0.4562, 0.6775], ["O", 0.0677, 0.8667, 0.6643], ["O", 0.6638, 0.4389, 0.3053], ["O", 0.2279, 0.191, 0.677], ["O", 0.6992, 0.3233, 0.581], ["Ti", 0.4168, 0.724, 0.3813], ["Si", 0.1293, 0.0733, 0.526], ["O", 0.9105, 0.6881, 0.7346], ["O", 0.9769, 0.5098, 0.4251], ["Si", 0.6609, 0.059, 0.3807], ["O", 0.1704, 0.0136, 0.2699], ["Ti", 0.3629, 0.2344, 0.6216], ["Ti", 0.9218, 0.8526, 0.3966], ["O", 0.5747, 0.7121, 0.3951], ["O", 0.3873, 0.1752, 0.3989], ["O", 0.359, 0.8567, 0.5481], ["O", 0.6637, 0.1666, 0.2298], ["O", 0.6497, 0.1958, 0.3632], ["O", 0.478, 0.9663, 0.825], ["O", 0.138, 0.5836, 0.5133], ["Ti", 0.3698, 0.2008, 0.739], ["Si", 0.6533, 0.8861, 0.6048], ["O", 0.2588, 0.0037, 0.7437], ["Ti", 0.896, 0.3008, 0.8061], ["O", 0.4774, 0.4284, 0.7655], ["O", 0.4312, 0.4475, 0.3289], ["O", 0.3265, 0.9148, 0.6463], ["O", 0.0978, 0.0227, 0.3787], ["O", 0.2591, 0.5357, 0.3763], ["O", 0.1151, 0.3661, 0.6909], ["O", 0.0636, 0.3497, 0.4583], ["O", 0.3446, 0.804, 0.7399], ["Si", 0.4259, 0.9721, 0.5954], ["O", 0.1301, 0.2422, 0.3208], ["H", 0.3842, 0.6355, 0.2011], ["H", 0.6202, 0.008, 0.2309], ["H", 0.7478, 0.2232, 0.25], ["H", 0.5904, 0.1786, 0.2468], ["H", 0.5019, 0.1537, 0.916], ["H", 0.567, 0.4352, 0.7733], ["H", 0.3935, 0.6211, 0.8513], ["H", 0.3145, 0.225, 0.8787]]}, "structure_after_r2scan": {"lattice_angstrom": [[10.97, 0.0, 0.0], [-5.485, 9.5, 0.0], [0.0, 0.0, 25.396]], "sites_fractional": [["W", 0.2164, 0.7118, 0.0538], ["S", 0.8818, 0.3783, 0.9922], ["S", 0.8845, 0.3792, 0.1162], ["W", 0.3823, 0.0449, 0.0547], ["S", 0.0493, 0.7118, 0.9923], ["S", 0.0504, 0.7123, 0.1159], ["W", 0.2167, 0.2123, 0.0539], ["S", 0.8834, 0.8786, 0.9921], ["S", 0.8831, 0.8788, 0.116], ["W", 0.3826, 0.5451, 0.0534], ["S", 0.0499, 0.2112, 0.9918], ["S", 0.0498, 0.2122, 0.1155], ["W", 0.5499, 0.8789, 0.054], ["S", 0.2161, 0.5453, 0.9915], ["S", 0.2144, 0.5431, 0.1145], ["W", 0.5497, 0.3804, 0.0549], ["S", 0.2169, 0.0454, 0.9923], ["S", 0.2158, 0.0456, 0.1162], ["W", 0.7166, 0.7124, 0.054], ["S", 0.3838, 0.3788, 0.9921], ["S", 0.3821, 0.3794, 0.1161], ["W", 0.8833, 0.0451, 0.0539], ["S", 0.55, 0.7125, 0.992], ["S", 0.5493, 0.7115, 0.1155], ["W", 0.7176, 0.2121, 0.055], ["S", 0.3834, 0.8796, 0.9922], ["S", 0.3829, 0.8784, 0.1157], ["W", 0.883, 0.5453, 0.0543], ["S", 0.5514, 0.2134, 0.995], ["S", 0.5493, 0.2125, 0.1164], ["W", 0.0498, 0.8788, 0.0542], ["S", 0.7162, 0.5453, 0.9925], ["S", 0.7171, 0.5467, 0.1163], ["W", 0.0491, 0.3779, 0.0532], ["S", 0.7166, 0.046, 0.9924], ["S", 0.7173, 0.0447, 0.116], ["O", 0.7074, 0.9977, 0.3319], ["O", 0.894, 0.6386, 0.5065], ["O", 0.5353, 0.7112, 0.5861], ["Ti", 0.2213, 0.3638, 0.8335], ["O", 0.4471, 0.2129, 0.6814], ["Ti", 0.8396, 0.7822, 0.694], ["O", 0.8025, 0.7112, 0.627], ["O", 0.4187, 0.1042, 0.58], ["O", 0.3528, 0.9191, 0.2475], ["Si", 0.9215, 0.5411, 0.7259], ["O", 0.5938, 0.8421, 0.4869], ["O", 0.2663, 0.5001, 0.7696], ["O", 0.5896, 0.9072, 0.2342], ["O", 0.6981, 0.8705, 0.6628], ["O", 0.4842, 0.1878, 0.7845], ["O", 0.8958, 0.1739, 0.7564], ["Ti", 0.4269, 0.8738, 0.482], ["O", 0.4226, 0.7675, 0.3108], ["Ti", 0.7472, 0.5286, 0.4499], ["Ti", 0.0449, 0.669, 0.4717], ["Si", 0.4198, 0.8176, 0.2514], ["Ti", 0.8657, 0.3036, 0.4579], ["Si", 0.6428, 0.7462, 0.4539], ["O", 0.4348, 0.164, 0.2927], ["Ti", 0.5741, 0.2275, 0.5258], ["O", 0.7031, 0.1914, 0.8356], ["O", 0.9785, 0.3932, 0.5916], ["Ti", 0.0752, 0.1809, 0.7181], ["O", 0.3425, 0.67, 0.4504], ["O", 0.0549, 0.9043, 0.5456], ["Ti", 0.6363, 0.5673, 0.3374], ["Ti", 0.7397, 0.8951, 0.2831], ["O", 0.7717, 0.9503, 0.5646], ["O", 0.0378, 0.3257, 0.8445], ["O", 0.7963, 0.1568, 0.6566], ["Si", 0.3052, 0.0044, 0.2872], ["O", 0.5585, 0.9636, 0.6071], ["O", 0.8049, 0.8803, 0.4434], ["O", 0.2608, 0.8516, 0.4515], ["O", 0.5348, 0.064, 0.4923], ["O", 0.4006, 0.582, 0.6832], ["Ti", 0.81, 0.0299, 0.5003], ["O", 0.9953, 0.0886, 0.5003], ["O", 0.3388, 0.5234, 0.8697], ["Si", 0.5319, 0.1195, 0.8311], ["O", 0.5999, 0.9818, 0.7387], ["O", 0.6503, 0.6163, 0.4791], ["O", 0.9198, 0.984, 0.7126], ["O", 0.429, 0.4057, 0.6144], ["O", 0.7785, 0.1185, 0.4257], ["O", 0.7973, 0.6624, 0.3861], ["Si", 0.4691, 0.8627, 0.7731], ["O", 0.6017, 0.4217, 0.4023], ["Ti", 0.3883, 0.5458, 0.6038], ["O", 0.2065, 0.1733, 0.5706], ["O", 0.2228, 0.0922, 0.4748], ["O", 0.6521, 0.6984, 0.2888], ["O", 0.2967, 0.353, 0.4356], ["Ti", 0.5468, 0.2816, 0.3473], ["O", 0.1884, 0.217, 0.773], ["O", 0.9043, 0.4456, 0.7772], ["O", 0.7229, 0.3519, 0.4768], ["O", 0.0883, 0.6173, 0.7074], ["O", 0.9017, 0.0202, 0.2503], ["O", 0.0417, 0.8146, 0.428], ["O", 0.5067, 0.9158, 0.402], ["Si", 0.1019, 0.5518, 0.5808], ["O", 0.8795, 0.8901, 0.3279], ["Ti", 0.2258, 0.9691, 0.4074], ["O", 0.2733, 0.9266, 0.3446], ["O", 0.83, 0.203, 0.5173], ["O", 0.6668, 0.6756, 0.7288], ["Ti", 0.8157, 0.3174, 0.6279], ["O", 0.4681, 0.3041, 0.5005], ["Ti", 0.2006, 0.8369, 0.7037], ["Ti", 0.7644, 0.0319, 0.7071], ["O", 0.2337, 0.5791, 0.6182], ["Ti", 0.9762, 0.773, 0.599], ["O", 0.297, 0.4721, 0.5368], ["Ti", 0.2286, 0.4872, 0.4767], ["Ti", 0.0452, 0.0527, 0.2989], ["O", 0.4615, 0.1482, 0.8827], ["O", 0.2518, 0.2498, 0.875], ["Ti", 0.4885, 0.5947, 0.7479], ["Ti", 0.2671, 0.3709, 0.3599], ["O", 0.3309, 0.6831, 0.2142], ["Si", 0.3542, 0.2469, 0.4541], ["O", 0.0462, 0.6565, 0.5967], ["Ti", 0.2134, 0.5342, 0.7074], ["O", 0.5043, 0.7407, 0.7901], ["O", 0.8265, 0.4365, 0.6789], ["O", 0.0461, 0.8504, 0.6623], ["O", 0.6685, 0.4376, 0.3071], ["O", 0.2054, 0.1727, 0.6754], ["O", 0.6814, 0.3034, 0.5833], ["Ti", 0.4118, 0.7133, 0.3785], ["Si", 0.116, 0.0634, 0.5263], ["O", 0.8955, 0.6717, 0.7347], ["O", 0.9384, 0.5227, 0.4299], ["Si", 0.6532, 0.0515, 0.3808], ["O", 0.1651, 0.0055, 0.2673], ["Ti", 0.3442, 0.2187, 0.6231], ["Ti", 0.9202, 0.8593, 0.3952], ["O", 0.5647, 0.6922, 0.3952], ["O", 0.3818, 0.1753, 0.4015], ["O", 0.3465, 0.8414, 0.547], ["O", 0.6579, 0.1663, 0.2282], ["O", 0.6374, 0.1864, 0.3644], ["O", 0.4594, 0.9491, 0.8232], ["O", 0.1269, 0.5737, 0.5161], ["Ti", 0.3488, 0.1823, 0.7407], ["Si", 0.6394, 0.8726, 0.605], ["O", 0.2374, 0.9851, 0.7426], ["Ti", 0.882, 0.2841, 0.8072], ["O", 0.4559, 0.4119, 0.7708], ["O", 0.4357, 0.4235, 0.3336], ["O", 0.3069, 0.8964, 0.6458], ["O", 0.0962, 0.0193, 0.3746], ["O", 0.2625, 0.5296, 0.3648], ["O", 0.0998, 0.3528, 0.692], ["O", 0.0516, 0.3618, 0.4504], ["O", 0.3259, 0.7862, 0.7383], ["Si", 0.4084, 0.9539, 0.5956], ["O", 0.1295, 0.2381, 0.318], ["H", 0.3547, 0.6099, 0.2143], ["H", 0.6242, 0.0122, 0.2289], ["H", 0.7484, 0.2406, 0.2402], ["H", 0.5868, 0.1814, 0.2452], ["H", 0.5044, 0.1604, 0.917], ["H", 0.54, 0.4133, 0.7833], ["H", 0.3713, 0.6149, 0.8539], ["H", 0.318, 0.2158, 0.8779]]}, "definitions": "The barrier for holes is the channel's valence edge less the insulator's, and that for electrons is the insulator's conduction edge less the channel's. By our own rule, the glass's valence edge passes over one filled level for every 20 anions, which in oxides usually puts it 0.2 to 0.7 eV under the highest, and with nitrogen can put it further. Its conduction edge passes over up to as many empty levels that are spread over fewer than ten atoms.", "run_times": ["r²SCAN and HSE06 on the channel in our DFT code, 2 runs (3 to 12 atoms): 22 to 28 s each on 16 vCPUs (AMD EPYC, Intel Xeon).", "melt, quench and vibrations of the glass with PET-MAD, 6 runs (108 atoms): 1,566 to 6,342 s each on 4 vCPUs (AMD EPYC, Intel Xeon).", "r²SCAN relaxation of the glass in our DFT code, 6 runs (108 atoms): 240 to 844 s each on 16 vCPUs (AMD EPYC, Intel Xeon).", "levels of the glass in our DFT code, once with HSE06 and twice with dielectric-dependent PBE0, 6 runs (108 atoms): 323 to 597 s each on 16 vCPUs (AMD EPYC, Intel Xeon).", "melt and quench of the film with PET-MAD, 16 runs (132 atoms): 2,001 to 2,601 s each on 4 vCPUs (AMD EPYC).", "relaxation of the sheet on the film with PET-MAD and D3, 16 runs (168 atoms): 428 to 1,498 s each on 4 vCPUs (AMD EPYC).", "r²SCAN+rVV10 relaxation of the stack in our DFT code, 16 runs (168 atoms): 64 to 154 s each on 16 vCPUs (AMD EPYC, Intel Xeon)."]}